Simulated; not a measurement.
{"formula": "Cs2Cu2TiSe4", "space_group": "P4_2/mcm", "property": "band gap under pressure", "method": {"name": "r²SCAN+rVV10, from cells of slightly less and more volume with the shape and atoms relaxed, at 0 K", "program": "dft", "known_error": "In our tests of r²SCAN on nine mostly stiff crystals without moments, the gap's dE/d ln V was on average 1.0 eV from the measured one and its dE/dP 7 meV per GPa, though a soft crystal's error per GPa can be many times that."}, "notes": ["The remaining notes are on the crystal's structure and ground state.", "r²SCAN+rVV10 puts Cu's and Ag's filled d levels too high, so such a compound's gap is typically 0.6 to 1.1 eV too narrow, and can close."], "caution": "Some of these results are doubtful; see the notes after them.", "structure": {"cell": {"a": 5.815, "c": 14.292}, "sites": [["Cs", "4i", 0.2592, 0.2592, 0], ["Cu", "4e", 0, 0.5, 0.25], ["Ti", "2b", 0, 0, 0.25], ["Se", "8o", 0.242, 0.242, 0.3439]], "relaxed_in": "r²SCAN+rVV10", "starting_structure": "a measured one from the Crystallography Open Database"}, "values": {"gap_slope_with_pressure_meV_per_GPa": -11.6, "gap_slope_with_log_volume_eV": 0.4, "least_direct_gap_slope_with_log_volume_eV": 1.34, "hydrostatic_bulk_modulus_GPa": 34.5}, "ground_state": {"method": "r²SCAN+rVV10", "program": "dft", "energy_above_hull_meV_per_atom": 0, "band_gap_eV": 1.54, "magnetic_order": "none"}, "notes_on_the_results": {"notes": ["With 2% less and more volume (steps of 0.02 in ln V), and the shape and atoms relaxed, the pressure changes by +0.72 and −0.66 GPa, which is a bulk modulus of 34.5 GPa. Each 1% of volume changes a by 0.29% and c by 0.41%.", "The r²SCAN+rVV10 gap changes by −8 meV when squeezed and by +8 meV when stretched, so dE/d ln V is 0.40 eV and dE/dP is −11.6 meV per GPa.", "The least direct gap changes by −28 meV when squeezed and by +26 meV when stretched, so its dE/d ln V is 1.34 eV and its dE/dP is −39.0 meV per GPa.", "A slope of under 1 eV in the volume is within the method's error, so even its sign is unsure."]}, "run_times": {"this_property": ["r²SCAN+rVV10 relaxation in a fixed cell, 5 runs (18 atoms, 100 k-points): from 12 s (1 step) to 24 s (3 steps) on 16 vCPUs (AMD EPYC), summing to 89 s.", "r²SCAN+rVV10 single point with band energies, 3 runs (18 atoms, 18 k-points, bands at 21 k-points): 10 to 11 s each on 16 vCPUs (AMD EPYC), summing to 32 s.", "Together these used 32 vCPU-minutes."]}}